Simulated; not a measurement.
{"formula": "Sc3GeN2", "space_group": "P6_3/mmc", "property": "band gap", "method": {"name": "HSE06, without phonons or spin–orbit coupling", "program": "dft", "known_error": "In our tests HSE06 closed several narrow gaps, of up to 0.3 eV, and an optical one of 0.75 eV. A zero can also be false where the real crystal has a lower symmetry."}, "notes": ["The calculation keeps the crystal's symmetry, so it could miss a gap that needs orbitals or charges to order, or atoms to pair."], "values": {"band_gap_eV": 0.0}, "structure": {"cell": {"a": 3.22, "c": 18.689}, "sites": [["Sc", "2a", 0, 0, 0], ["Sc", "4f", "1/3", "2/3", 0.1333], ["Ge", "2b", 0, 0, 0.25], ["N", "4f", "1/3", "2/3", 0.5712]], "relaxed_in": "r²SCAN", "starting_structure": "a calculated one from the Open Quantum Materials Database"}, "ground_state": {"method": "r²SCAN", "program": "dft", "energy_above_hull_meV_per_atom": 47, "band_gap_eV": 0.0, "magnetic_order": "none"}, "run_times": {"this_property": ["HSE06 single point with band energies (12 atoms, 162 k-points, bands at 5 k-points): 1.8 min on 16 vCPUs (AMD EPYC)."]}}